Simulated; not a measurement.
{"formula": "Cu2ZnSnSe3S", "space_group": "P1", "property": "self-trapping of a carrier as a small polaron", "of": {"carrier": "hole"}, "method": {"name": "r²SCAN supercell at one k-point, searched from several distortions in PBEsol, with the carrier's self-interaction avoided by taking its energy from an orbital of the distorted, neutral cell and its forces from a run with a twentieth of it", "program": "VASP 6.6.1, with our DFT code for the permittivities", "known_error": "In 34 cases in oxides and halides, of which only three were free holes, it agreed with measurement on whether a carrier traps itself."}, "notes": ["Only a few of the crystal's bonds and sites were distorted, so a trap elsewhere isn't ruled out.", "The values leave out spin–orbit coupling.", "The remaining notes are on the crystal's structure and ground state.", "r²SCAN puts Cu's and Ag's filled d levels too high, so such a compound's gap is typically 0.6 to 1.1 eV too narrow, and can close."], "structure": {"cell": {"a": 5.625, "b": 5.627, "c": 6.872, "alpha": 114.05, "beta": 113.9, "gamma": 90.16}, "sites": [["Cu", "1a", 0, 0, 0], ["Cu", "1a", 0.2953, 0.7635, 0.5282], ["Zn", "1a", 0.5277, 0.4827, 0.0084], ["Sn", "1a", 0.7702, 0.2402, 0.5157], ["Se", "1a", 0.1623, 0.6411, 0.7755], ["Se", "1a", 0.3739, 0.373, 0.2542], ["Se", "1a", 0.9134, 0.8537, 0.2547], ["S", "1a", 0.6448, 0.1129, 0.7714]], "relaxed_in": "r²SCAN", "starting_structure": "a calculated one from the Materials Project"}, "values": {"trapping_energy_eV": 0.0}, "ground_state": {"method": "r²SCAN", "program": "our DFT code", "energy_above_hull_meV_per_atom": 16, "magnetic_order": "none"}, "notes_on_the_results": {"notes": ["The supercell has 48 atoms, and its images lie 10.5 Å apart. In that cell, at one mean-value k-point, away from Γ, VASP relaxed seven starting distortions with PBEsol, in which none bound the hole, and then the likeliest of them with r²SCAN. In r²SCAN, at that k-point, the undistorted cell's highest filled orbital is 57% on Cu, 31% on Se and 7% on S, counting only what lies within spheres about the atoms.", "No self-trapped hole was found. From the likeliest starting structure it spread too far to count as localised in both functionals, even when the forces that it exerts on the atoms were artificially increased. So the trapping energy is given as 0. A large polaron, wider than the cell, isn't ruled out.", "A starting distortion around a single atom was calculated for Cu, Se and S, and for no other element. A lower state may have been missed, since the starting structures covered one of the three sites of Se."]}, "run_times": {"this_property": ["Our DFT code, r²SCAN single point (8 atoms, 4×4×4 k-mesh): 30 s on 4 vCPUs (Intel Xeon Platinum 8124M).", "Our DFT code, r²SCAN DFPT permittivity and Born charges with their ground state (8 atoms, 4×4×4 k-mesh): 10 min on 4 vCPUs (AMD EPYC 9R45).", "Our DFT code, r²SCAN DFPT Γ-point phonons with their ground state (8 atoms, 4×4×4 k-mesh): 4.3 min on 4 vCPUs (Intel Xeon 6975P-C)."]}}